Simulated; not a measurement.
{"material": "PtGe on AlN(0001)", "family": "contacts to nitride semiconductors", "design": {"semiconductor": "AlN", "face": "(0001)", "contact": "PtGe"}, "name": "PtGe on AlN(0001)", "semiconductor": "AlN", "semiconductor_face": "(0001)", "contact": "PtGe", "contact_structure": "MnP type", "contact_space_group": "Pnma", "spin": "none, so any magnetic order is left out", "terminating_element": null, "segregated_element": null, "method": "Periodic cells of alternating semiconductor and contact, each with two interfaces and its own orientation of the contact, which takes the strain. The learned potential PET-MAD chose each cell's endings and arrangement. Our DFT code then relaxed all but the semiconductor's middle in r²SCAN (PAW, 480 eV). A barrier joins r²SCAN's Fermi level to the bulk's HSE06 band edges through the electrostatic potential in that middle, with spin–orbit coupling in the valence edge. It is the named face's, and the interface energy is the mean of that face's and the opposite one's. The interface energy is against the bulk semiconductor and the strained contact, whose strain energy is the learned potential's, at the chemical potentials given, and against the pure element for any added atoms. A relaxation has settled once its forces are under 0.12 eV/Å and the next step promises under 0.03 eV, or once they are under 0.35 eV/Å and two steps have gained under 0.03 eV.", "check_against_measurements": {"summary": "This method failed its comparison with measurements on such contacts. Against published electron barriers of 13 contacts on GaN and AlN, it was 1.16 eV off (root mean square), though studies of n-type and p-type layers differ by more than that among themselves. Within one study, the difference between two contacts was 1.00 eV off, which is worse than the 0.42 eV of predicting none. AlGaN₂, BN, most compounds and interface energies are unchecked. That comparison came before the search was made to favour stoichiometric faces, and a rerun of most of its cases was still worse than predicting none. The calculated gaps of GaN and AlN are 3.15 and 5.61 eV, against a measured 3.43 (Liu et al., MRS Proceedings) and 6.02 (Physical Review B 82, 075208, 2010). So these values are this method's, and aren't known to be a real contact's.", "properties": {}}, "notes": ["on this polar face the barrier is rough, as the potential's slope in the semiconductor's middle is followed in a straight line to the face", "every interface is clean and at 0 K; the search lets the outer 3 to 4 Å of each crystal mix, which for a reactive metal can take up most or all of the contact, as that may be only 11 Å thick", "the search is short and can miss the lowest arrangement, and the barriers have no image lowering or band bending", "the k-mesh is shifted to leave out the zone's centre, so states at a band's very edge aren't sampled; a negative barrier means that the Fermi level lies in the band, and its size is rough", "VASP supplied the band edges' small steps from the k-mesh to the true extrema, and the spin–orbit shift", "the search could add or remove outer atoms, so the element that meets the contact needn't be the one that usually ends this face"], "electron_barrier_eV": 2.9, "hole_barrier_eV": 2.71, "hse06_band_gap_eV": 5.61, "interface_energy_J_per_m2": 1.69, "values_are": "means over the cells", "cells_without_a_result": 0, "barrier_standard_error_eV": 0.19, "barrier_standard_error_is": "from these cells' scatter", "chemical_potentials_against_the_elements_eV": {"Al": -1.63, "N": -1.63, "Pt": -0.47, "Ge": -0.47}, "cells": [{"contact_face": "(100)", "contact_strains_percent": [1.4, -3.4], "area_angstrom2": 66.8, "formula": "Al78Ge24N72Pt31", "electron_barrier_eV": 3.09, "hole_barrier_eV": 2.51, "interface_energy_J_per_m2": 1.66, "rough_electron_barrier_at_the_opposite_face_eV": 2.14, "k_mesh": [4, 4, 1], "largest_force_eV_per_angstrom": 0.103, "relaxation_settled": true, "thickest_mixed_layer_angstrom": 0.0, "contact_atoms": 55, "contact_atoms_over_3.6_angstrom_from_the_semiconductors": 35, "structure_from_the_learned_potential": {"lattice_angstrom": [[6.212, 0.0, 0.0], [0.0, 10.759, 0.0], [-2.586, 1.205, 37.94]], "species": ["Pt", "Pt", "Pt", "Pt", "Pt", "Pt", "Ge", "Ge", "Ge", "Ge", "Ge", "Ge", "Pt", "Pt", "Pt", "Pt", "Pt", "Pt", "Al", "Al", "Al", "Al", "Al", "Al", "N", "N", "N", "N", "N", "N", "N", "N", "Al", "Al", "Al", "Al", "Al", "Al", "Al", "Al", "N", "N", "N", "N", "N", "N", "N", "N", "Al", "Al", "Al", "Al", "Al", "Al", "Al", "Al", "N", "N", "N", "N", "N", "N", "N", "N", "Al", "Al", "Al", "Al", "Al", "Al", "Al", "Al", "N", "N", "N", "N", "N", "N", "N", "N", "Al", "Al", "Al", "Al", "Al", "Al", "Al", "Al", "N", "N", "N", "N", "N", "N", "N", "N", "Al", "Al", "Al", "Al", "Al", "Al", "Al", "Al", "N", "N", "N", "N", "N", "N", "N", "N", "Al", "Al", "Al", "Al", "Al", "Al", "Al", "Al", "N", "N", "N", "N", "N", "N", "N", "N", "Al", "Al", "Al", "Al", "Al", "Al", "Al", "Al", "N", "N", "N", "N", "N", "N", "N", "N", "Al", "Al", "Al", "Al", "Al", "Al", "Al", "Al", "N", "N", "N", "N", "N", "N", "N", "N", "Al", "Al", "Al", "Al", "Al", "Al", "Al", "Al", "Pt", "Pt", "Pt", "Pt", "Pt", "Pt", "Pt", "Ge", "Ge", "Ge", "Ge", "Ge", "Ge", "Pt", "Pt", "Pt", "Pt", "Pt", "Pt", "Ge", "Ge", "Ge", "Ge", "Ge", "Ge", "Pt", "Pt", "Pt", "Pt", "Pt", "Pt", "Ge", "Ge", "Ge", "Ge", "Ge", "Ge"], "cartesian_positions_angstrom": [[2.023, 2.669, -16.62], [4.498, 0.897, -16.571], [4.502, 4.44, -16.58], [2.124, 6.332, -16.484], [2.123, 9.779, -16.491], [4.565, 8.053, -16.457], [0.697, 4.439, -15.498], [0.693, 0.902, -15.498], [0.649, 8.053, -15.254], [3.342, 2.66, -14.564], [3.846, 6.552, -14.463], [3.855, 9.565, -14.474], [5.048, 4.428, -13.8], [5.064, 0.916, -13.785], [1.429, 9.983, -13.703], [1.413, 6.12, -13.702], [4.475, 8.062, -12.45], [2.029, 2.66, -12.47], [1.897, 8.055, -12.22], [2.978, 4.968, -12.204], [2.99, 0.36, -12.19], [4.605, 2.676, -12.104], [5.966, 10.294, -12.034], [5.93, 5.804, -12.038], [3.101, 5.337, -10.329], [1.593, 8.066, -10.328], [3.102, 0.026, -10.309], [4.678, 8.073, -10.242], [4.684, 2.687, -10.242], [1.53, 2.686, -10.236], [6.184, 10.704, -10.243], [6.184, 5.432, -10.24], [3.135, 7.14, -9.703], [1.522, 4.464, -9.684], [0.019, 1.77, -9.68], [1.569, 9.856, -9.674], [3.082, 1.822, -9.658], [4.655, 4.482, -9.641], [0.024, 7.224, -9.638], [4.611, 9.849, -9.63], [3.109, 7.158, -7.804], [1.545, 4.49, -7.792], [1.561, 9.857, -7.793], [-0.001, 1.779, -7.785], [3.109, 1.792, -7.774], [4.657, 4.484, -7.773], [0.014, 7.188, -7.768], [4.642, 9.861, -7.761], [1.548, 2.69, -7.178], [6.211, 10.752, -7.171], [4.663, 2.683, -7.166], [0.0, 5.386, -7.166], [3.098, 5.374, -7.166], [1.57, 8.069, -7.163], [4.655, 8.064, -7.165], [3.099, 0.007, -7.153], [0.001, -0.006, -5.282], [3.102, 0.0, -5.272], [1.551, 2.691, -5.285], [6.211, 5.382, -5.279], [4.661, 2.688, -5.278], [3.103, 5.378, -5.28], [1.56, 8.069, -5.278], [4.657, 8.066, -5.279], [4.658, 9.861, -4.674], [1.552, 9.862, -4.67], [6.213, 1.791, -4.675], [4.659, 4.482, -4.675], [3.104, 1.796, -4.674], [1.55, 4.481, -4.674], [6.214, 7.174, -4.674], [3.108, 7.169, -4.669], [4.659, 9.863, -2.781], [1.553, 9.863, -2.781], [6.212, 1.793, -2.781], [4.659, 4.483, -2.781], [3.106, 1.793, -2.781], [1.553, 4.483, -2.781], [6.212, 7.173, -2.781], [3.106, 7.173, -2.781], [0.0, 0.0, -2.193], [3.106, 0.0, -2.193], [1.553, 2.69, -2.193], [6.212, 5.38, -2.193], [4.659, 2.69, -2.193], [3.106, 5.38, -2.193], [1.553, 8.069, -2.193], [4.659, 8.069, -2.193], [0.0, 0.0, -0.294], [3.106, 0.0, -0.294], [1.553, 2.69, -0.294], [6.212, 5.38, -0.294], [4.659, 2.69, -0.294], [3.106, 5.38, -0.294], [1.553, 8.069, -0.294], [4.659, 8.069, -0.294], [4.659, 9.863, 0.294], [1.553, 9.863, 0.294], [6.212, 1.793, 0.294], [4.659, 4.483, 0.294], [3.106, 1.793, 0.294], [1.553, 4.483, 0.294], [6.212, 7.173, 0.294], [3.106, 7.173, 0.294], [4.659, 9.863, 2.193], [1.553, 9.863, 2.193], [6.212, 1.793, 2.193], [4.659, 4.483, 2.193], [3.106, 1.793, 2.193], [1.553, 4.483, 2.193], [6.212, 7.173, 2.193], [3.106, 7.173, 2.193], [0.0, 0.0, 2.781], [3.106, 0.0, 2.781], [1.553, 2.69, 2.781], [6.212, 5.38, 2.781], [4.659, 2.69, 2.781], [3.106, 5.38, 2.781], [1.553, 8.069, 2.781], [4.659, 8.069, 2.781], [0.003, 0.004, 4.681], [3.104, 0.004, 4.684], [1.549, 2.692, 4.692], [6.21, 5.379, 4.689], [4.66, 2.693, 4.682], [3.11, 5.377, 4.694], [1.55, 8.068, 4.681], [4.659, 8.066, 4.684], [4.661, 9.863, 5.25], [1.552, 9.86, 5.262], [6.205, 1.794, 5.27], [4.664, 4.478, 5.282], [3.11, 1.8, 5.263], [1.551, 4.488, 5.273], [6.212, 7.171, 5.272], [3.102, 7.175, 5.266], [4.662, 9.866, 7.143], [3.098, 7.179, 7.172], [1.555, 9.859, 7.167], [3.111, 1.81, 7.169], [1.552, 4.493, 7.186], [6.2, 1.791, 7.184], [6.21, 7.17, 7.184], [4.669, 4.473, 7.205], [3.114, 0.009, 7.712], [1.547, 2.689, 7.728], [4.652, 8.082, 7.731], [3.116, 5.39, 7.746], [6.21, 10.748, 7.737], [1.547, 8.072, 7.766], [0.001, 5.386, 7.781], [4.657, 2.682, 7.801], [3.128, 0.023, 9.6], [4.644, 8.099, 9.629], [1.524, 2.686, 9.638], [3.134, 5.393, 9.656], [0.009, 10.723, 9.657], [1.526, 8.078, 9.709], [0.012, 5.39, 9.726], [4.659, 2.655, 9.783], [1.585, 4.49, 10.221], [1.608, 9.894, 10.251], [6.163, 7.201, 10.285], [4.628, 9.873, 10.286], [0.028, 1.728, 10.29], [3.115, 7.218, 10.296], [3.051, 1.776, 10.315], [4.662, 4.485, 10.338], [1.8, 0.722, 12.361], [3.003, 8.984, 12.482], [1.938, 3.443, 12.494], [2.976, 5.984, 12.499], [5.326, 7.42, 12.68], [5.088, 0.092, 12.691], [5.06, 4.118, 12.832], [0.636, 9.174, 13.266], [0.662, 5.709, 13.339], [0.044, 2.102, 13.576], [3.308, 0.23, 14.407], [3.367, 7.445, 14.47], [3.284, 3.927, 14.545], [1.885, 2.046, 15.429], [1.852, 9.238, 15.48], [1.85, 5.705, 15.565], [5.687, 0.328, 15.577], [5.669, 7.48, 15.638], [5.69, 3.829, 15.656], [4.285, 9.28, 16.616], [4.254, 2.05, 16.624], [4.316, 5.683, 16.658], [1.198, 0.273, 17.346], [1.234, 3.864, 17.386], [1.195, 7.501, 17.398], [2.582, 9.274, 18.49], [2.591, 2.044, 18.469], [2.588, 5.71, 18.478], [4.986, 0.262, 18.513], [5.022, 3.878, 18.474], [4.994, 7.505, 18.55], [0.226, 9.271, 19.62], [0.191, 2.04, 19.573], [0.186, 5.707, 19.579], [3.339, 0.287, 20.392], [3.265, 3.87, 20.254], [3.331, 7.469, 20.396]]}, "structure_relaxed_in_r2scan": {"lattice_angstrom": [[6.212, 0.0, 0.0], [0.0, 10.759, 0.0], [-2.525, 1.248, 37.969]], "species": ["Pt", "Pt", "Pt", "Pt", "Pt", "Pt", "Ge", "Ge", "Ge", "Ge", "Ge", "Ge", "Pt", "Pt", "Pt", "Pt", "Pt", "Pt", "Al", "Al", "Al", "Al", "Al", "Al", "N", "N", "N", "N", "N", "N", "N", "N", "Al", "Al", "Al", "Al", "Al", "Al", "Al", "Al", "N", "N", "N", "N", "N", "N", "N", "N", "Al", "Al", "Al", "Al", "Al", "Al", "Al", "Al", "N", "N", "N", "N", "N", "N", "N", "N", "Al", "Al", "Al", "Al", "Al", "Al", "Al", "Al", "N", "N", "N", "N", "N", "N", "N", "N", "Al", "Al", "Al", "Al", "Al", "Al", "Al", "Al", "N", "N", "N", "N", "N", "N", "N", "N", "Al", "Al", "Al", "Al", "Al", "Al", "Al", "Al", "N", "N", "N", "N", "N", "N", "N", "N", "Al", "Al", "Al", "Al", "Al", "Al", "Al", "Al", "N", "N", "N", "N", "N", "N", "N", "N", "Al", "Al", "Al", "Al", "Al", "Al", "Al", "Al", "N", "N", "N", "N", "N", "N", "N", "N", "Al", "Al", "Al", "Al", "Al", "Al", "Al", "Al", "N", "N", "N", "N", "N", "N", "N", "N", "Al", "Al", "Al", "Al", "Al", "Al", "Al", "Al", "Pt", "Pt", "Pt", "Pt", "Pt", "Pt", "Pt", "Ge", "Ge", "Ge", "Ge", "Ge", "Ge", "Pt", "Pt", "Pt", "Pt", "Pt", "Pt", "Ge", "Ge", "Ge", "Ge", "Ge", "Ge", "Pt", "Pt", "Pt", "Pt", "Pt", "Pt", "Ge", "Ge", "Ge", "Ge", "Ge", "Ge"], "cartesian_positions_angstrom": [[1.979, 2.692, -16.564], [4.449, 0.942, -16.512], [4.45, 4.42, -16.529], [2.096, 6.308, -16.428], [2.094, 9.817, -16.439], [4.555, 8.061, -16.521], [0.642, 4.466, -15.451], [0.649, 0.913, -15.448], [0.617, 8.06, -15.336], [3.3, 2.677, -14.515], [3.86, 6.602, -14.486], [3.87, 9.533, -14.499], [5.001, 4.464, -13.736], [5.013, 0.899, -13.729], [1.442, 9.932, -13.668], [1.425, 6.2, -13.66], [4.498, 8.083, -12.412], [2.025, 2.675, -12.407], [1.949, 8.067, -12.176], [2.986, 5.014, -12.212], [3.003, 0.333, -12.2], [4.578, 2.683, -12.095], [6.008, 10.337, -12.02], [5.98, 5.786, -12.021], [3.104, 5.344, -10.321], [1.602, 8.071, -10.297], [3.104, 0.032, -10.303], [4.68, 8.074, -10.198], [4.677, 2.692, -10.234], [1.529, 2.692, -10.211], [6.191, 10.71, -10.221], [6.19, 5.437, -10.219], [3.142, 7.142, -9.692], [1.531, 4.473, -9.686], [0.012, 1.776, -9.679], [1.577, 9.86, -9.672], [3.082, 1.822, -9.665], [4.656, 4.486, -9.646], [0.031, 7.231, -9.63], [4.612, 9.852, -9.634], [3.112, 7.158, -7.782], [1.548, 4.491, -7.779], [1.563, 9.861, -7.777], [-0.002, 1.782, -7.773], [3.108, 1.794, -7.765], [4.658, 4.485, -7.763], [0.017, 7.19, -7.749], [4.643, 9.864, -7.75], [1.548, 2.692, -7.185], [6.211, 10.755, -7.174], [4.662, 2.685, -7.172], [0.003, 5.388, -7.171], [3.1, 5.376, -7.166], [1.573, 8.071, -7.163], [4.658, 8.067, -7.169], [3.102, 0.01, -7.156], [0.002, -0.002, -5.277], [3.104, 0.004, -5.267], [1.552, 2.693, -5.282], [6.212, 5.382, -5.276], [4.66, 2.691, -5.276], [3.105, 5.379, -5.273], [1.56, 8.072, -5.272], [4.658, 8.069, -5.274], [4.659, 9.863, -4.677], [1.553, 9.864, -4.673], [6.213, 1.793, -4.68], [4.66, 4.483, -4.677], [3.104, 1.798, -4.677], [1.551, 4.482, -4.677], [6.214, 7.174, -4.678], [3.109, 7.171, -4.673], [4.659, 9.863, -2.781], [1.553, 9.863, -2.781], [6.212, 1.793, -2.781], [4.659, 4.483, -2.781], [3.106, 1.793, -2.781], [1.553, 4.483, -2.781], [6.212, 7.173, -2.781], [3.106, 7.173, -2.781], [0.0, 0.0, -2.193], [3.106, 0.0, -2.193], [1.553, 2.69, -2.193], [6.212, 5.38, -2.193], [4.659, 2.69, -2.193], [3.106, 5.38, -2.193], [1.553, 8.069, -2.193], [4.659, 8.069, -2.193], [0.0, 0.0, -0.294], [3.106, 0.0, -0.294], [1.553, 2.69, -0.294], [6.212, 5.38, -0.294], [4.659, 2.69, -0.294], [3.106, 5.38, -0.294], [1.553, 8.069, -0.294], [4.659, 8.069, -0.294], [4.659, 9.863, 0.294], [1.553, 9.863, 0.294], [6.212, 1.793, 0.294], [4.659, 4.483, 0.294], [3.106, 1.793, 0.294], [1.553, 4.483, 0.294], [6.212, 7.173, 0.294], [3.106, 7.173, 0.294], [4.659, 9.863, 2.193], [1.553, 9.863, 2.193], [6.212, 1.793, 2.193], [4.659, 4.483, 2.193], [3.106, 1.793, 2.193], [1.553, 4.483, 2.193], [6.212, 7.173, 2.193], [3.106, 7.173, 2.193], [0.0, 0.0, 2.781], [3.106, 0.0, 2.781], [1.553, 2.69, 2.781], [6.212, 5.38, 2.781], [4.659, 2.69, 2.781], [3.106, 5.38, 2.781], [1.553, 8.069, 2.781], [4.659, 8.069, 2.781], [-0.001, -0.005, 4.673], [3.101, -0.004, 4.676], [1.545, 2.684, 4.686], [6.206, 5.369, 4.683], [4.656, 2.684, 4.678], [3.104, 5.366, 4.688], [1.548, 8.058, 4.674], [4.653, 8.056, 4.676], [4.657, 9.852, 5.251], [1.548, 9.849, 5.262], [6.201, 1.783, 5.277], [4.659, 4.468, 5.289], [3.105, 1.792, 5.27], [1.546, 4.476, 5.282], [6.208, 7.16, 5.273], [3.097, 7.162, 5.273], [4.656, 9.844, 7.132], [3.088, 7.154, 7.171], [1.548, 9.837, 7.155], [3.102, 1.789, 7.168], [1.54, 4.47, 7.188], [6.191, 1.766, 7.183], [6.203, 7.153, 7.171], [4.66, 4.453, 7.201], [3.108, -0.018, 7.712], [1.536, 2.665, 7.746], [4.646, 8.06, 7.736], [3.104, 5.363, 7.766], [6.203, 10.719, 7.75], [1.537, 8.052, 7.779], [-0.01, 5.373, 7.796], [4.649, 2.661, 7.817], [3.125, -0.013, 9.58], [4.631, 8.068, 9.611], [1.512, 2.65, 9.642], [3.114, 5.35, 9.664], [0.0, 10.67, 9.645], [1.519, 8.051, 9.7], [-0.005, 5.381, 9.716], [4.644, 2.626, 9.775], [1.553, 4.453, 10.236], [1.61, 9.867, 10.268], [6.15, 7.192, 10.312], [4.616, 9.834, 10.298], [0.012, 1.672, 10.306], [3.106, 7.191, 10.273], [3.039, 1.724, 10.287], [4.66, 4.457, 10.349], [1.738, 0.821, 12.385], [3.044, 9.097, 12.453], [1.768, 3.661, 12.59], [3.044, 6.129, 12.519], [5.397, 7.55, 12.723], [5.134, 0.228, 12.695], [5.098, 4.194, 12.845], [0.674, 9.29, 13.361], [0.693, 5.856, 13.398], [0.017, 2.199, 13.69], [3.35, 0.318, 14.384], [3.443, 7.557, 14.502], [3.341, 4.002, 14.534], [1.955, 2.12, 15.406], [1.938, 9.325, 15.514], [1.921, 5.791, 15.572], [5.718, 0.379, 15.595], [5.718, 7.556, 15.695], [5.69, 3.887, 15.699], [4.345, 9.356, 16.68], [4.28, 2.095, 16.662], [4.355, 5.748, 16.678], [1.24, 0.365, 17.368], [1.28, 3.91, 17.368], [1.249, 7.537, 17.436], [2.621, 9.337, 18.492], [2.636, 2.134, 18.521], [2.638, 5.719, 18.497], [5.028, 0.34, 18.605], [5.058, 3.924, 18.544], [5.042, 7.538, 18.62], [0.26, 9.32, 19.658], [0.246, 2.12, 19.631], [0.242, 5.738, 19.624], [3.355, 0.388, 20.431], [3.309, 3.93, 20.343], [3.352, 7.471, 20.414]]}}, {"contact_face": "(010)", "contact_strains_percent": [1.4, -6.8], "area_angstrom2": 33.4, "formula": "Al36Ge14N36Pt14", "electron_barrier_eV": 2.71, "hole_barrier_eV": 2.9, "interface_energy_J_per_m2": 1.72, "rough_electron_barrier_at_the_opposite_face_eV": 2.89, "k_mesh": [6, 4, 1], "largest_force_eV_per_angstrom": 0.03, "relaxation_settled": true, "thickest_mixed_layer_angstrom": 0.0, "contact_atoms": 28, "contact_atoms_over_3.6_angstrom_from_the_semiconductors": 20, "structure_from_the_learned_potential": {"lattice_angstrom": [[0.0, 5.38, 0.0], [-6.212, 0.0, 0.0], [-1.538, -1.193, 36.685]], "species": ["Ge", "Ge", "Pt", "Pt", "Pt", "Pt", "Ge", "Ge", "N", "N", "N", "N", "Al", "Al", "Al", "Al", "N", "N", "N", "N", "Al", "Al", "Al", "Al", "N", "N", "N", "N", "Al", "Al", "Al", "Al", "N", "N", "N", "N", "Al", "Al", "Al", "Al", "N", "N", "N", "N", "Al", "Al", "Al", "Al", "N", "N", "N", "N", "Al", "Al", "Al", "Al", "N", "N", "N", "N", "Al", "Al", "Al", "Al", "N", "N", "N", "N", "Al", "Al", "Al", "Al", "N", "N", "N", "N", "Al", "Al", "Al", "Al", "Ge", "Ge", "Pt", "Pt", "Pt", "Pt", "Ge", "Ge", "Pt", "Pt", "Ge", "Ge", "Ge", "Pt", "Ge", "Pt", "Pt", "Pt", "Ge", "Ge"], "cartesian_positions_angstrom": [[-0.145, 1.031, -14.205], [-4.515, 3.722, -14.206], [-2.497, 1.994, -13.995], [-2.164, 4.684, -13.994], [-5.789, 4.858, -12.371], [-5.086, 2.168, -12.372], [-3.45, 0.31, -12.142], [-1.212, 3.0, -12.141], [-3.096, 0.028, -10.281], [-1.563, 2.718, -10.28], [-0.01, 5.357, -10.194], [-4.649, 2.666, -10.196], [-4.68, 4.458, -9.678], [-6.191, 1.768, -9.678], [-1.545, 4.513, -9.648], [-3.113, 1.822, -9.648], [-4.647, 4.483, -7.776], [-0.012, 1.794, -7.775], [-1.566, 4.479, -7.77], [-3.092, 1.788, -7.77], [-6.21, -0.002, -7.182], [-4.66, 2.688, -7.182], [-3.109, 5.378, -7.156], [-1.55, 2.689, -7.156], [-3.107, 5.38, -5.268], [-4.66, 2.687, -5.283], [0.0, -0.003, -5.284], [-1.552, 2.69, -5.268], [-4.661, 4.48, -4.679], [0.002, 1.789, -4.679], [-1.552, 4.484, -4.675], [-3.108, 1.795, -4.675], [-4.659, 4.483, -2.781], [0.0, 1.793, -2.781], [-1.553, 4.483, -2.781], [-3.106, 1.793, -2.781], [-3.106, 5.38, -2.193], [-4.659, 2.69, -2.193], [0.0, 0.0, -2.193], [-1.553, 2.69, -2.193], [-3.106, 5.38, -0.294], [-4.659, 2.69, -0.294], [0.0, 0.0, -0.294], [-1.553, 2.69, -0.294], [-4.659, 4.483, 0.294], [0.0, 1.793, 0.294], [-1.553, 4.483, 0.294], [-3.106, 1.793, 0.294], [-4.659, 4.483, 2.193], [0.0, 1.793, 2.193], [-1.553, 4.483, 2.193], [-3.106, 1.793, 2.193], [-3.106, 5.38, 2.781], [-4.659, 2.69, 2.781], [0.0, 0.0, 2.781], [-1.553, 2.69, 2.781], [-3.107, 5.381, 4.692], [-4.658, 2.691, 4.692], [0.004, -0.001, 4.688], [-1.558, 2.688, 4.688], [-4.657, 4.483, 5.27], [-0.002, 1.794, 5.256], [-1.551, 4.483, 5.256], [-3.109, 1.793, 5.27], [-0.007, 1.795, 7.161], [-1.546, 4.485, 7.161], [-3.113, 1.793, 7.195], [-4.651, 4.483, 7.194], [-0.004, 0.009, 7.737], [-1.549, 2.7, 7.737], [-3.085, 5.373, 7.744], [-4.68, 2.683, 7.743], [-6.202, 0.017, 9.649], [-1.564, 2.706, 9.649], [-4.703, 2.68, 9.683], [-3.062, 5.368, 9.685], [-3.126, 1.8, 10.159], [-4.641, 4.49, 10.162], [-0.048, 1.794, 10.315], [-1.505, 4.483, 10.315], [-2.863, 2.135, 12.645], [-4.88, 4.826, 12.653], [-0.981, 3.85, 12.79], [-0.554, 1.161, 12.791], [-4.109, 0.942, 14.63], [-3.632, 3.631, 14.631], [-5.965, 2.628, 14.636], [-1.774, 5.316, 14.637], [-0.988, 3.717, 16.576], [-0.54, 1.027, 16.577], [-2.925, 2.081, 16.619], [-4.812, 4.772, 16.62], [-5.999, 2.566, 18.529], [-3.673, 3.606, 18.632], [-1.737, 5.254, 18.53], [-4.066, 0.916, 18.629], [-0.948, 3.722, 20.454], [-0.576, 1.031, 20.453], [-2.928, 2.071, 20.636], [-4.806, 4.762, 20.638]]}, "structure_relaxed_in_r2scan": {"lattice_angstrom": [[0.0, 5.38, 0.0], [-6.212, 0.0, 0.0], [-1.547, -0.933, 36.351]], "species": ["Ge", "Ge", "Pt", "Pt", "Pt", "Pt", "Ge", "Ge", "N", "N", "N", "N", "Al", "Al", "Al", "Al", "N", "N", "N", "N", "Al", "Al", "Al", "Al", "N", "N", "N", "N", "Al", "Al", "Al", "Al", "N", "N", "N", "N", "Al", "Al", "Al", "Al", "N", "N", "N", "N", "Al", "Al", "Al", "Al", "N", "N", "N", "N", "Al", "Al", "Al", "Al", "N", "N", "N", "N", "Al", "Al", "Al", "Al", "N", "N", "N", "N", "Al", "Al", "Al", "Al", "N", "N", "N", "N", "Al", "Al", "Al", "Al", "Ge", "Ge", "Pt", "Pt", "Pt", "Pt", "Ge", "Ge", "Pt", "Pt", "Ge", "Ge", "Ge", "Pt", "Ge", "Pt", "Pt", "Pt", "Ge", "Ge"], "cartesian_positions_angstrom": [[-0.178, 1.031, -14.162], [-4.481, 3.722, -14.162], [-2.582, 2.019, -13.938], [-2.077, 4.708, -13.938], [-5.741, 4.827, -12.328], [-5.13, 2.137, -12.328], [-3.457, 0.307, -12.138], [-1.202, 2.997, -12.138], [-3.096, 0.038, -10.272], [-1.563, 2.728, -10.272], [-0.009, 5.361, -10.155], [-4.65, 2.671, -10.155], [-4.675, 4.464, -9.675], [-6.196, 1.775, -9.675], [-1.549, 4.518, -9.649], [-3.11, 1.829, -9.649], [-4.644, 4.488, -7.759], [-0.015, 1.798, -7.759], [-1.57, 4.478, -7.757], [-3.09, 1.788, -7.757], [-6.212, 0.001, -7.188], [-4.659, 2.691, -7.188], [-3.108, 5.38, -7.154], [-1.551, 2.691, -7.154], [-3.106, 5.383, -5.261], [-4.658, 2.689, -5.279], [-0.0, -0.001, -5.279], [-1.553, 2.693, -5.261], [-4.661, 4.481, -4.685], [0.002, 1.792, -4.685], [-1.551, 4.486, -4.679], [-3.108, 1.796, -4.679], [-4.659, 4.483, -2.781], [0.0, 1.793, -2.781], [-1.553, 4.483, -2.781], [-3.106, 1.793, -2.781], [-3.106, 5.38, -2.193], [-4.659, 2.69, -2.193], [0.0, 0.0, -2.193], [-1.553, 2.69, -2.193], [-3.106, 5.38, -0.294], [-4.659, 2.69, -0.294], [0.0, 0.0, -0.294], [-1.553, 2.69, -0.294], [-4.659, 4.483, 0.294], [0.0, 1.793, 0.294], [-1.553, 4.483, 0.294], [-3.106, 1.793, 0.294], [-4.659, 4.483, 2.193], [0.0, 1.793, 2.193], [-1.553, 4.483, 2.193], [-3.106, 1.793, 2.193], [-3.106, 5.38, 2.781], [-4.659, 2.69, 2.781], [0.0, 0.0, 2.781], [-1.553, 2.69, 2.781], [-3.106, 5.375, 4.684], [-4.658, 2.685, 4.684], [0.004, -0.008, 4.681], [-1.556, 2.682, 4.681], [-4.656, 4.475, 5.276], [-0.0, 1.786, 5.264], [-1.552, 4.476, 5.264], [-3.108, 1.786, 5.276], [-0.004, 1.781, 7.158], [-1.548, 4.471, 7.158], [-3.111, 1.779, 7.185], [-4.652, 4.469, 7.185], [-0.004, -0.006, 7.754], [-1.548, 2.684, 7.754], [-3.088, 5.359, 7.764], [-4.675, 2.67, 7.765], [-6.205, -0.004, 9.644], [-1.557, 2.686, 9.644], [-4.692, 2.664, 9.683], [-3.07, 5.354, 9.683], [-3.114, 1.782, 10.203], [-4.648, 4.472, 10.203], [-0.042, 1.774, 10.328], [-1.509, 4.463, 10.328], [-2.81, 2.178, 12.641], [-4.948, 4.868, 12.642], [-1.09, 3.969, 12.814], [-0.456, 1.28, 12.815], [-4.168, 1.1, 14.551], [-3.589, 3.79, 14.55], [-5.932, 2.844, 14.605], [-1.824, 5.533, 14.606], [-1.115, 3.85, 16.476], [-0.429, 1.16, 16.476], [-2.915, 2.16, 16.526], [-4.84, 4.85, 16.526], [-5.984, 2.859, 18.377], [-3.536, 3.85, 18.472], [-1.77, 5.549, 18.377], [-4.218, 1.16, 18.472], [-1.124, 3.838, 20.27], [-0.418, 1.148, 20.271], [-2.907, 2.141, 20.402], [-4.847, 4.831, 20.402]]}}], "notes_on_the_results": {"known_limit": "This design's search didn't favour stoichiometric faces.", "notes": ["the chemical potentials given are in the middle of the range that the two crystals allow; the search could add or remove atoms at those, as if from a reservoir, and the interface energy includes what that gained; had the two crystals been their only source, with pure elements left over, the same cells would give about 2.5 J/m², or less if those elements reacted in turn"]}, "run_times": ["structure search with the learned potential PET-MAD, 2 runs (100 to 205 atoms): 597 to 792 s each on 16 vCPUs (AMD EPYC, Intel Xeon).", "r²SCAN relaxation in our DFT code, 2 runs (100 to 205 atoms): 161 to 877 s each on 16 vCPUs (AMD EPYC, Intel Xeon).", "r²SCAN single point in our DFT code (205 atoms): 1,345 s on 16 vCPUs (Intel Xeon).", "r²SCAN single point in our DFT code (100 atoms): 98 s on 16 vCPUs (Intel Xeon)."]}